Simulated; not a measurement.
{"formula": "Cs5IO6", "space_group": "C2/m", "property": "electric field gradients and quadrupole couplings", "method": {"name": "r²SCAN", "program": "dft", "known_error": "In our tests on 74 crystals, 83 quadrupole couplings of various elements lay typically 10% from the measured ones, and within 25% four times in five, though small ones can be far off."}, "notes": ["The gradients are for atoms at rest. Vzz is the tensor's principal value of largest size. A coupling is the size of eQVzz/h, for the isotope's tabulated quadrupole moment Q (Stone, IAEA, INDC(NDS)-0833, 2021). A site's number counts its element's sites in the structure's order.", "Spin–orbit coupling is left out, which can move the gradients at and beside I. In our tests it moved some heavy elements' by next to nothing, and Bi's in Bi₂Se₃ by over half.", "The remaining notes are on the crystal's structure and ground state.", "The gap in r²SCAN is typically 20 to 30% too narrow, by our tests."], "structure": {"cell": {"a": 7.077, "b": 12.231, "c": 6.756, "beta": 109.88}, "sites": [["Cs", "2a", 0, 0, 0], ["Cs", "4g", 0, 0.3348, 0], ["Cs", "4h", 0, 0.1671, 0.5], ["I", "2d", 0, 0.5, 0.5], ["O", "4i", 0.3399, 0, 0.6794], ["O", "8j", 0.1684, 0.3897, 0.6724]], "relaxed_in": "r²SCAN", "starting_structure": "a calculated one, made by putting other elements into a structure from the Materials Project or the Crystallography Open Database and relaxing it with the learned potential PET-OMat"}, "values": {"sites": {"Cs1": {"Vzz_1e21_V_per_m2": -35.6, "asymmetry": 0.19, "isotope": "133Cs", "quadrupole_coupling_size_MHz": 2.95, "highest_NQR_line_MHz": 0.63}, "Cs2": {"Vzz_1e21_V_per_m2": -20.2, "asymmetry": 0.45, "isotope": "133Cs", "quadrupole_coupling_size_MHz": 1.68, "highest_NQR_line_MHz": 0.352}, "Cs3": {"Vzz_1e21_V_per_m2": 23.0, "asymmetry": 0.04, "isotope": "133Cs", "quadrupole_coupling_size_MHz": 1.91, "highest_NQR_line_MHz": 0.409}, "I": {"Vzz_1e21_V_per_m2": 1.08, "asymmetry": 0.28, "Vzz_axis": "towards a neighbouring O", "isotope": "127I", "quadrupole_coupling_size_MHz": 17.9, "highest_NQR_line_MHz": 5.29}, "O1": {"Vzz_1e21_V_per_m2": 15.1, "asymmetry": 0.01, "isotope": "17O", "quadrupole_coupling_size_MHz": 9.33, "highest_NQR_line_MHz": 2.8}, "O2": {"Vzz_1e21_V_per_m2": 15.3, "asymmetry": 0.01, "isotope": "17O", "quadrupole_coupling_size_MHz": 9.5, "highest_NQR_line_MHz": 2.85}}}, "ground_state": {"method": "r²SCAN", "program": "dft", "energy_above_hull_meV_per_atom": 0, "magnetic_order": "none"}, "notes_on_the_results": {"notes": ["By Löwdin's projections, I's p orbital along the axis of Vzz holds 0.84 electrons, and the two across it 0.83 each on average. These counts move charge from anions to cations, so they compare only between sites with like neighbours, and to about 0.03 electron. In our tests an imbalance of under 0.2 electron followed the gradient poorly."]}, "run_times": {"this_property": ["r²SCAN single point with electric field gradients (12 atoms, 135 k-points): 31 s on 4 vCPUs (Intel Xeon).", "r²SCAN single point (12 atoms, 135 k-points): 49 s on 4 vCPUs (Intel Xeon).", "Together these used 5.3 vCPU-minutes."]}}